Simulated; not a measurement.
{"title": "Selective deposition: binding and first reactions of Si(nPr)(OMe)₃ [trimethoxy(propyl)silane] on bare Cu(111)", "notation": "A star marks what is bound to the surface. nPr is propyl and OMe is methoxo.", "series": [{"series": "Selective deposition: Si(nPr)(OMe)₃ [trimethoxy(propyl)silane] on each surface", "what_changes": "the surface"}, {"series": "Selective deposition: each inhibitor on bare Cu(111)", "what_changes": "the inhibitor"}], "method": {"slab": "The slab was cut from the bulk crystal, with 4 atomic layers. The lowest 2 are held at the bulk's places. Its pattern was then repeated in a wider cell. For this record DFT relaxed all but the 54 held atoms of the slab's 108 (Cu₁₀₈), in a periodic cell of 13.08 by 13.08 Å at 120° (1.48 nm²) that is 30 Å high.", "dft": "Plane-wave PAW DFT, with a cutoff of 540 eV (around which the plane waves fade out), a 3×3 mesh of k-points shifted from Γ by 0.5 and 0.5 of a step, Gaussian smearing of 0.2 eV and a dipole correction. Each gas is one molecule in a box, at the same cutoff. Structures were converged on r²SCAN+rVV10's own forces, to 0.03 eV/Å unless a doubt says otherwise, by our optimiser, in which a learned potential only chooses the next point. Each energy is then a single point with a search for lower electronic states, magnetic ones included. The values in optB88-vdW, rev-vdW-DF2 and RPBE are such single points on r²SCAN+rVV10's structures, and not those methods' own minima or saddles. RPBE has no dispersion term, so can put a state that dispersion binds, as it does a large adsorbed molecule, far too high.", "search_for_poses": "Poses of the whole molecule were proposed by the learned potential PET-MAD-S 1.6.0 and another learned potential, from 240 starts and by brief heating. DFT relaxed 6 of the lowest. The bound state is the lowest that stayed whole, of those and of the reactions' own starts, and a lower one may exist.", "search_for_reactions": "The sorts of reaction were chosen by rule, from the molecule's groups and the face's sites. Each was searched with the potential PET-MAD (PET-MAD-S 1.6, learned from r²SCAN without spin), with D3(BJ) added, from many docked starts at a few sites of each kind and from the lowest poses, by climbing from half-made bonds and by driving them. DFT followed the likeliest paths of the likeliest sorts, going by their tops and by how firmly their products are held. A product is its own path's, and a lower one may lie at another site. A saddle has a negative curvature in DFT, and was followed down on both sides. No barrier was searched for between the gas, the bound state and a path's own start. A lower path, or another reaction altogether, may exist.", "warnings": "The optimiser's points go through the program's interface for dynamics, which can warn of a trajectory's energy whenever the search jumps to an unrelated structure. A real change of electronic state at a given structure shows against its single point, and is then listed as a doubt.", "states": "All of these are r²SCAN+rVV10's, unless a key names another method. An atom's number is its place in the cell, and a bonded neighbour is any atom within about 1.3 times the sum of the covalent radii, which at a saddle can be a mere contact. Energies count from the surface before the step, with any arriving gas far away. An imaginary wavenumber is from DFT's curvature along a direction that the optimiser's model gave, so its size is a lower limit. Where a molecule has no bound empty level, its LUMO is a state of its box. A d band's centre is taken from 10 eV below the Fermi level to 5 eV above. The dipole is the whole cell's, and is positive where its positive end is on top. Lists of vibrations hold the other atoms still, and so can give a smaller imaginary one. Positions are those of the molecule and the atoms that hold it, with the vacuum along +z."}, "known_errors": ["This method's transition states missed our check against measurements: r²SCAN+rVV10 put 18 of 19, mostly of small molecules on silicon and metals, lower against the gas than experiments do, and was off by 0.38 eV on average (76% of their mean size, or 3.7 decades in a rate at 250 °C), and rev-vdW-DF2 by 0.30 eV (59%). A second check judged r²SCAN+rVV10's mean errors by pass marks that we fixed beforehand. Its measurements are mostly of small molecules, and its desorptions mostly of weakly bound ones, near 200 K. The 55 free-energy barriers to desorption from metals were 22% off, mostly too high, which passes, but is no better than guessing one value for all (rev-vdW-DF2 was 30% off, mostly too low, and misses). Without Au and Ag r²SCAN+rVV10's error is 32%, which would miss. The 31 on bare oxides and graphite were 18% off, which passes (rev-vdW-DF2 was 29% off, and misses). The 20 prefactors of desorption were 1.5 decades off, mostly too high, which only just passes, but is no better than guessing one value for all. The 16 free-energy barriers to a first reaction on metals were 26% off, mostly too low, which misses (rev-vdW-DF2 was 26% off, mostly too low, and misses). The 14 free-energy barriers to a layer's decomposition on metals were 51% off, mostly too high, which misses, and is no better than guessing one value for all (rev-vdW-DF2 was 50% off, and misses). The worst was four times too high, in a perfect layer that left its fragments no free site, and 3 more layers gave no value. The 10 chances that a precursor reacts at a collision were 4.2 decades off, too high in 8, which misses, and is no better than guessing one value for all (rev-vdW-DF2 was 4.0 decades off, too high in 8, and misses). About half of those references are our estimates from the dose that saturates a face, whereas the calculation is for its best site. The 12 chances that H₂ or CH₄ reacts at a collision with a metal were 1.6 decades off, too high in 12, which passes (rev-vdW-DF2 was 1.0 decades off, too high in 10, and passes). The 43 full layers' densities were 27% off, which misses. On metals the outcome was right for 42 of 43 molecules that react on heating, and 18 of 27 that leave whole, which misses. Another 5 of its slowest cases hadn't ended. No rate was checked for a precursor of Mo, Ru or Hf, on a native oxide, or for any precursor on a layer.", "In r²SCAN+rVV10, 39 bound states moved by 0.02 eV on average (1% of the binding), and by 0.2 eV at most. The tops of 34 fastest reactions moved by 0.11 eV (11% of the barrier): four were lower by 0.1 to 0.5 eV, and three were higher, the worst by 0.8 and 1.2 eV. Once a slower reaction's top fell by 0.5 eV, which made it the fastest. Both searches share their potentials and their rules for sites, so they can miss the same path.", "Outside the rates, energies are electronic ones, extrapolated to no smearing, with no zero-point, thermal or entropy terms and no spin–orbit coupling. They hold for this slab and coverage, and the slab's size wasn't varied for this case.", "The face is one ideal slab, without steps, defects or impurities other than any that its description names, and it carries one such molecule in each cell.", "These are calculated steps on ideal slabs, and no forecast of whether or where a film grows, even where the methods agree. A rule that we built on such steps called 22 of 50 published cases of selective deposition rightly (44%), where always saying “no selectivity” gets 25."], "binding": {"value": {"quantity": "adsorption energy, which is negative where it binds. With its sign turned it's the barrier to desorption, if none lies in the way of adsorption", "eV": {"r²SCAN+rVV10": -1.28, "optB88-vdW": -1.09, "rev-vdW-DF2": -0.89, "RPBE": 0.76}, "agreement": "The slab's 3 methods with dispersion agree on the sign, and span 0.39 eV, or 30% of r²SCAN+rVV10's value. RPBE, without dispersion, has the opposite sign to r²SCAN+rVV10."}, "relaxed_poses_above_the_lowest_in_r²SCAN+rVV10_eV": "0.00, 0.00, 0.01, 0.01, 0.14, 0.47. These are the relaxations' own energies, before any search for a lower magnetic state.", "held_by": "no bond or hydrogen bond, going by distances", "shortest_distances_Å": {"its O to the face's Cu": 2.24}, "states": {"the surface alone": {"bonded_neighbours_Å": {"Cu82": "9 Cu at 2.50 to 2.52", "Cu84": "9 Cu at 2.50 to 2.52"}, "bader_charges_e": {"Cu82": -0.03, "Cu84": -0.03}, "work_function_eV": 4.94, "d_band_centres_from_the_fermi_level_eV": {"Cu82": -2.64, "Cu84": -2.64}, "dipole_e_Å": 0.01}, "the free molecule": {"bonded_neighbours_Å": {"Si109": "O131 1.63, O126 1.63, O121 1.64, C112 1.85", "O121": "C120 1.42, Si109 1.64", "O131": "C130 1.42, Si109 1.63"}, "bader_charges_e": {"Si109": 3.23, "O121": -1.42, "O131": -1.42}, "homo_lumo_gap_eV": {"r²SCAN+rVV10": 6.5}}, "the bound molecule": {"bonded_neighbours_Å": {"Cu82": "9 Cu at 2.53 to 2.56", "Cu84": "9 Cu at 2.53 to 2.56", "Si109": "O126 1.62, O121 1.66, O131 1.66, C112 1.84", "O121": "C120 1.44, Si109 1.66", "O131": "C130 1.44, Si109 1.66"}, "bader_charges_e": {"Cu82": 0.13, "Cu84": 0.14, "Si109": 3.21, "O121": -1.4, "O131": -1.4, "sum over the atoms from the gas": -0.04}, "work_function_eV": 3.94, "dipole_e_Å": 0.83}}, "vibrations": {"method": "r²SCAN+rVV10, harmonic, with imaginary wavenumbers written as negative", "moving_atoms": "C6H16O3Si", "zero_point_energy_less_the_reactants_eV": 0.0, "wavenumbers_per_cm": [3112, 3084, 3083, 3081, 3080, 3064, 3064, 3053, 3048, 3007, 3006, 2986, 2983, 2983, 2982, 2955, 1491, 1491, 1487, 1486, 1483, 1483, 1474, 1469, 1469, 1468, 1463, 1462, 1432, 1394, 1357, 1331, 1225, 1218, 1200, 1200, 1199, 1172, 1165, 1163, 1082, 1066, 1048, 1039, 1009, 999, 897, 840, 813, 801, 772, 684, 664, 450, 407, 329, 306, 283, 271, 257, 225, 211, 190, 158, 132, 124, 120, 111, 80, 76, 68, 63, 55, 51, 42, 34, 31, 16]}, "positions_Å": "Cu82 -1.47 5.04 12.22; Cu84 0.74 3.76 12.22; Si109 -0.39 4.36 15.49; C110 -2.47 0.79 16.21; C111 -1.80 1.94 15.49; C112 -1.19 2.99 16.44; H113 -2.89 0.08 15.50; H114 -1.76 0.25 16.84; H115 -3.28 1.14 16.85; H116 -1.02 1.55 14.82; H117 -2.53 2.43 14.83; H118 -1.96 3.40 17.10; H119 -0.45 2.52 17.10; C120 -2.60 5.72 15.08; O121 -1.46 5.09 14.46; H122 -2.40 5.93 16.13; H123 -3.48 5.08 14.98; H124 -2.79 6.67 14.56; C125 0.93 6.61 16.01; O126 0.25 5.45 16.50; H127 1.26 7.20 16.86; H128 1.80 6.33 15.41; H129 0.26 7.22 15.38; C130 1.89 3.10 15.08; O131 0.78 3.79 14.46; H132 1.96 3.37 16.14; H133 1.75 2.02 14.97; H134 2.80 3.41 14.57"}, "reactions": [{"sort": "scission of one of its C–H bonds", "equation": "Si(nPr)(OMe)₃ → C₆H₁₅O₃Si* + H*, by C–H scission", "reacting_bonds": {"where_the_path's_search_began": "at a C bonded to one C, two H and one Si, over one Cu atom", "bonds_to_break": ["C112–H119"], "pairs_that_the_search_drew_together": ["H119–Cu94", "C112–Cu94"]}, "outcome": "One saddle was found on the path. The product has a lower form, which a learned potential found and DFT relaxed, and the way to it wasn't calculated. The reaction energy is that form's.", "values": [{"quantity": "barrier, from the bound molecule to the highest saddle", "eV": {"r²SCAN+rVV10": 1.35, "optB88-vdW": 1.56, "rev-vdW-DF2": 1.44, "RPBE": 1.78}, "agreement": "The slab's 3 methods with dispersion span 0.21 eV, or 16% of r²SCAN+rVV10's value."}, {"quantity": "energy of the highest saddle, from the reactants apart", "eV": {"r²SCAN+rVV10": 0.07, "optB88-vdW": 0.47, "rev-vdW-DF2": 0.55, "RPBE": 2.54}, "agreement": "The slab's 3 methods with dispersion agree on the sign, and span 0.48 eV, about a value near zero. RPBE, without dispersion, has the same sign as r²SCAN+rVV10."}, {"quantity": "reaction energy with all the products on the surface, from the reactants apart", "eV": {"r²SCAN+rVV10": -0.72, "optB88-vdW": -0.22, "rev-vdW-DF2": -0.12, "RPBE": 1.9}, "agreement": "The slab's 3 methods with dispersion agree on the sign, and span 0.60 eV, or 83% of r²SCAN+rVV10's value. RPBE, without dispersion, has the opposite sign to r²SCAN+rVV10."}], "states": [{"state": "the path's start", "is": "a minimum", "energy_eV": -1.15, "lengths_Å": {"C112–H119": 1.1, "H119–Cu94": 2.34, "C112–Cu94": 3.23}, "bonded_neighbours_Å": {"Cu94": "9 Cu at 2.47 to 2.55", "C112": "H118 1.10, H119 1.10, C111 1.53, Si109 1.84", "H119": "C112 1.10"}, "bader_charges_e": {"Cu94": -0.03, "C112": -0.78, "H119": 0.01, "sum over the atoms from the gas": -0.06}, "work_function_eV": 3.76, "dipole_e_Å": 0.97}, {"state": "the saddle", "is": "a saddle", "energy_eV": 0.07, "lengths_Å": {"C112–H119": 1.71, "H119–Cu94": 1.62, "C112–Cu94": 2.21}, "imaginary_wavenumber_per_cm": 811, "bonded_neighbours_Å": {"Cu94": "H119 1.62, C112 2.21, 9 Cu at 2.54 to 2.65", "C112": "H118 1.10, C111 1.54, Si109 1.83, Cu94 2.21", "H119": "Cu94 1.62, Cu98 1.83, Cu93 1.84"}, "bader_charges_e": {"Cu94": 0.15, "C112": -0.98, "H119": -0.12, "sum over the atoms from the gas": -0.34}, "work_function_eV": 3.77, "dipole_e_Å": 0.97, "other_bonds_since_the_reactants": "Cu82–O126, Cu93–H119, Cu98–H119 and Cu99–O131 formed"}, {"state": "the path's end", "is": "a minimum", "energy_eV": -0.17, "lengths_Å": {"C112–H119": 2.39, "H119–Cu94": 1.76, "C112–Cu94": 2.07}, "bonded_neighbours_Å": {"Cu94": "H119 1.76, C112 2.07, 9 Cu at 2.57 to 2.76", "C112": "H118 1.10, C111 1.54, Si109 1.80, Cu94 2.07", "H119": "Cu93 1.64, Cu98 1.64, Cu94 1.76"}, "bader_charges_e": {"Cu94": 0.21, "C112": -1.05, "H119": -0.26, "sum over the atoms from the gas": -0.6}, "work_function_eV": 3.98, "dipole_e_Å": 0.8, "other_bonds_since_the_reactants": "Cu93–H119, Cu98–H119 and Cu99–O131 formed"}, {"state": "the settled product", "bonded_neighbours_Å": {"Cu94": "C112 2.04, 9 Cu at 2.50 to 2.60", "C112": "H118 1.10, C111 1.54, Si109 1.82, Cu94 2.04", "H119": "Cu98 1.73, Cu102 1.73, Cu97 1.73"}, "bader_charges_e": {"Cu94": 0.1, "C112": -1.06, "H119": -0.3}, "work_function_eV": 3.88, "dipole_e_Å": 0.87}], "vibrations_at_its_top": {"method": "r²SCAN+rVV10, harmonic, with imaginary wavenumbers written as negative", "moving_atoms": "C6H16CuO3Si", "zero_point_energy_less_the_reactants_eV": -0.18, "wavenumbers_per_cm": [3117, 3103, 3100, 3092, 3075, 3074, 3062, 3054, 3027, 2997, 2995, 2993, 2990, 2963, 2927, 1499, 1496, 1485, 1482, 1481, 1481, 1478, 1477, 1472, 1463, 1459, 1458, 1393, 1384, 1344, 1289, 1207, 1205, 1198, 1187, 1179, 1173, 1168, 1101, 1093, 1070, 1055, 1036, 1028, 968, 898, 814, 794, 765, 754, 654, 620, 475, 431, 412, 339, 306, 282, 262, 240, 231, 202, 186, 165, 157, 146, 140, 136, 127, 119, 111, 102, 99, 86, 82, 69, 55, 46, 25, 23, -816]}, "positions_Å": {"the saddle": "Cu82 11.66 5.03 12.21; Cu93 7.24 2.49 12.11; Cu94 9.44 3.76 12.33; Cu98 9.44 1.23 12.13; Cu99 9.43 6.33 12.22; Si109 10.19 5.00 14.98; C110 7.46 2.05 15.60; C111 7.91 3.45 15.19; C112 9.29 3.48 14.52; H113 6.47 2.07 16.06; H114 7.42 1.38 14.74; H115 8.17 1.61 16.32; H116 7.16 3.89 14.52; H117 7.90 4.10 16.08; H118 9.90 2.61 14.80; H119 8.74 2.57 13.17; C120 10.59 4.16 17.49; O121 10.24 5.22 16.60; H122 9.80 3.42 17.55; H123 10.75 4.60 18.48; H124 11.51 3.66 17.17; C125 12.77 5.75 15.07; O126 11.75 4.97 14.42; H127 13.73 5.42 14.66; H128 12.63 6.81 14.85; H129 12.74 5.59 16.14; C130 8.68 7.31 15.17; O131 9.48 6.38 14.42; H132 7.62 7.16 14.92; H133 8.84 7.17 16.24; H134 8.97 8.32 14.87", "the settled product": "Cu82 11.67 5.03 12.21; Cu94 9.43 3.72 12.27; Cu97 7.27 -0.02 12.17; Cu98 9.46 1.22 12.17; Cu99 9.42 6.32 12.23; Cu102 9.44 -1.26 12.19; Si109 10.12 4.86 14.94; C110 7.79 2.73 16.26; C111 7.88 3.16 14.80; C112 9.31 3.38 14.27; H113 6.76 2.47 16.52; H114 8.42 1.85 16.43; H115 8.12 3.52 16.93; H116 7.37 2.38 14.20; H117 7.28 4.07 14.65; H118 9.93 2.50 14.50; H119 8.71 -0.01 13.13; C120 10.87 4.11 17.41; O121 10.20 5.04 16.57; H122 10.15 3.45 17.89; H123 11.41 4.67 18.18; H124 11.58 3.49 16.85; C125 12.67 5.76 15.05; O126 11.70 4.92 14.39; H127 13.64 5.54 14.61; H128 12.43 6.81 14.88; H129 12.69 5.55 16.12; C130 9.06 7.40 15.20; O131 9.32 6.22 14.43; H132 9.12 7.18 16.26; H133 9.79 8.17 14.93; H134 8.06 7.76 14.93"}}, {"sort": "scission of its Si–OMe bond", "equation": "Si(nPr)(OMe)₃ → Si(nPr)(OMe)₂* + OMe*", "reacting_bonds": {"where_the_path's_search_began": "with the molecule's Si brought to a Cu atom bonded to nine Cu, and its O to a Cu atom bonded to nine Cu", "bonds_to_break": ["Si109–O126"], "pairs_that_the_search_drew_together": ["Si109–Cu82", "O126–Cu83"]}, "outcome": "One saddle was found on the path. The product has a lower form, which a learned potential found and DFT relaxed, and the way to it wasn't calculated. The reaction energy is that form's.", "values": [{"quantity": "barrier, from the bound molecule to the highest saddle", "eV": {"r²SCAN+rVV10": 1.16, "optB88-vdW": 1.25, "rev-vdW-DF2": 1.17, "RPBE": 1.61}, "agreement": "The slab's 3 methods with dispersion span 0.09 eV, or 8% of r²SCAN+rVV10's value."}, {"quantity": "energy of the highest saddle, from the reactants apart", "eV": {"r²SCAN+rVV10": -0.12, "optB88-vdW": 0.16, "rev-vdW-DF2": 0.28, "RPBE": 2.38}, "agreement": "The slab's 3 methods with dispersion disagree on the sign, and span 0.40 eV, or 333% of r²SCAN+rVV10's value. RPBE, without dispersion, has the opposite sign to r²SCAN+rVV10."}, {"quantity": "reaction energy with all the products on the surface, from the reactants apart", "eV": {"r²SCAN+rVV10": -0.55, "optB88-vdW": -0.17, "rev-vdW-DF2": -0.05, "RPBE": 1.86}, "agreement": "The slab's 3 methods with dispersion agree on the sign, and span 0.50 eV, or 91% of r²SCAN+rVV10's value. RPBE, without dispersion, has the opposite sign to r²SCAN+rVV10."}], "states": [{"state": "the saddle", "is": "a saddle", "energy_eV": -0.12, "lengths_Å": {"Si109–O126": 2.25, "Si109–Cu82": 2.34, "O126–Cu83": 2.04}, "imaginary_wavenumber_per_cm": 91, "bonded_neighbours_Å": {"Cu82": "Si109 2.34, 9 Cu at 2.43 to 2.60", "Cu83": "O126 2.04, 9 Cu at 2.50 to 2.60", "Si109": "O121 1.65, O131 1.75, O126 2.25, C112 1.89, Cu82 2.34", "O126": "C125 1.43, Cu83 2.04, Cu84 2.06, Si109 2.25"}, "bader_charges_e": {"Cu82": -0.16, "Cu83": 0.19, "Si109": 2.49, "O126": -1.18, "sum over the atoms from the gas": -0.5}, "work_function_eV": 4.28, "dipole_e_Å": 0.55, "other_bonds_since_the_reactants": "Cu84–O126 and Cu100–O131 formed"}, {"state": "the settled product", "bonded_neighbours_Å": {"Cu82": "Si109 2.30, 9 Cu at 2.47 to 2.56", "Cu83": "9 Cu at 2.47 to 2.57", "Si109": "O121 1.65, O131 1.69, C112 1.88, Cu82 2.30", "O126": "C125 1.43, Cu86 1.99, Cu87 2.00, Cu84 2.01"}, "bader_charges_e": {"Cu82": -0.23, "Cu83": -0.01, "Si109": 2.42, "O126": -1.16}, "work_function_eV": 4.12, "dipole_e_Å": 0.68}]}], "rates": {"about": "Rates are by transition-state theory, from each named method's energies on r²SCAN+rVV10's structures, with a value for each temperature. The spread is the range of the methods' logarithms. rev-vdW-DF2 and optB88-vdW are close kin, so their agreement shows little. Gases are ideal, with their translation, rigid rotation, symmetry number and spin. Calculated vibrations are r²SCAN+rVV10's harmonic ones, of the whole molecule and of the surface's light atoms that it engages. A small imaginary one counts as real, and any under 50 cm⁻¹ is raised to that. Estimated vibrations come from a rule of ours, which turns a gas's rigid motions into soft vibrations and is fitted to calculated ones, so their prefactors are only typical ones. On 919 calculated states, most of them outside that fit, it misses the free energy's thermal part by 12% on average (about 13-fold in a rate at 280 °C), and by far more with bulky ligands, so it's shifted to match a like calculated state where there is one. Every site is taken to cover 0.2 nm², to match the calculated one, to ignore its neighbours and to trap each molecule that strikes it while it's empty. Desorption follows from that by detailed balance. “At once” marks a constant over kT/h, about 10¹³ s⁻¹, where this theory fails and no spread is given. A reaction's rate is how fast an unreacted site is converted for good, if that were its only reaction. A product can fall back until its by-product leaves, or until a further step uses it up, which is assumed to take a second. Only the time that a site spends unreacted is counted, so a rate can exceed that step's. An H atom that splits off an arriving molecule on a metal is assumed not to return. The rate includes the wait for a molecule, so it can't exceed the collisions, and methods that all reach that limit may still differ on the barrier. Tunnelling, other conformers and a weakly bound molecule's free gliding are left out, so the spread isn't the whole error. These are single steps on an ideal face, and not rates of growth.", "celsius": [150, 250, 350, 450], "gas_pressure_Pa": 10, "log10_collisions_with_a_site_per_second": [4.3, 4.3, 4.2, 4.2], "the_whole_molecule": {"vibrations": "calculated", "entropy_of_adsorption_J_per_mol_K_at_250_C_and_1_bar": -204, "desorption": {"log10_prefactor_per_second_at_250_C": 18.7, "arrhenius_activation_energy_eV_at_250_C": {"r²SCAN+rVV10": 1.2, "rev-vdW-DF2": 0.81, "optB88-vdW": 1.01}, "log10_rate_constant_per_second": {"r²SCAN+rVV10": [4.3, 7.1, 8.9, 10.2], "rev-vdW-DF2": [9.0, 10.9, 12.1, 13.0], "optB88-vdW": [6.6, 8.9, 10.5, 11.6], "spread": [4.7, 3.8, 3.2, 2.8]}}, "log10_share_of_sites_taken_if_it_did_not_react": {"r²SCAN+rVV10": [-0.3, -2.9, -4.7, -6.1], "rev-vdW-DF2": [-4.7, -6.6, -7.9, -8.8], "optB88-vdW": [-2.3, -4.7, -6.3, -7.4], "spread": [4.4, 3.7, 3.2, 2.7]}}, "reactions": [{"equation": "Si(nPr)(OMe)₃ → C₆H₁₅O₃Si* + H*, by C–H scission", "note": "By r²SCAN+rVV10 at 150 °C its H could return within a second, so its rate holds only if that H is carried off.", "vibrations": "calculated and estimated", "over_its_transition_state_from_the_bound_molecule": {"log10_prefactor_per_second_at_250_C": 12.2, "arrhenius_activation_energy_eV_at_250_C": {"r²SCAN+rVV10": 1.2, "rev-vdW-DF2": 1.29, "optB88-vdW": 1.41}, "log10_rate_constant_per_second": {"r²SCAN+rVV10": [-2.1, 0.6, 2.5, 3.9], "rev-vdW-DF2": [-3.1, -0.2, 1.8, 3.3], "optB88-vdW": [-4.6, -1.4, 0.8, 2.4], "spread": [2.5, 2.0, 1.7, 1.5]}}, "log10_reverse_rate_constant_per_second": {"r²SCAN+rVV10": [4.2, 5.9, 7.0, 7.8], "rev-vdW-DF2": [5.6, 7.0, 7.9, 8.6], "optB88-vdW": [5.4, 6.9, 7.8, 8.5], "spread": [1.4, 1.1, 0.9, 0.8]}, "log10_chance_that_a_colliding_molecule_reacts_before_it_leaves": {"r²SCAN+rVV10": [-6.4, -6.5, -6.4, -6.4], "rev-vdW-DF2": [-12.1, -11.1, -10.3, -9.7], "optB88-vdW": [-11.2, -10.3, -9.7, -9.2], "spread": [5.7, 4.6, 3.9, 3.3]}, "log10_rate_per_site_per_second_if_it_were_the_only_reaction": {"r²SCAN+rVV10": [-2.4, -2.2, -2.2, -2.2], "rev-vdW-DF2": [-7.8, -6.8, -6.1, -5.5], "optB88-vdW": [-6.9, -6.1, -5.5, -5.0], "spread": [5.4, 4.6, 3.9, 3.3]}}, {"equation": "Si(nPr)(OMe)₃ → Si(nPr)(OMe)₂* + OMe*", "note": "By r²SCAN+rVV10 at 150 °C its product mostly falls back, so its rate rests on the assumed further step, and would be higher if that is quicker, as when its parts move apart on the metal or one of them desorbs.", "vibrations": "calculated", "over_its_transition_state_from_the_bound_molecule": {"log10_prefactor_per_second_at_250_C": 11.6, "log10_rate_constant_per_second": {"r²SCAN+rVV10": [-1.4, 1.1, 2.7, 4.0], "rev-vdW-DF2": [-1.5, 1.0, 2.7, 3.9], "optB88-vdW": [-2.5, 0.2, 2.0, 3.3], "spread": [1.1, 0.9, 0.7, 0.7]}}, "log10_rate_per_site_per_second_if_it_were_the_only_reaction": {"r²SCAN+rVV10": [-9.2, -10.1, -10.9, -11.5], "rev-vdW-DF2": [-14.8, -14.9, -15.0, -15.0], "optB88-vdW": [-13.4, -13.8, -14.0, -14.2], "spread": [5.6, 4.8, 4.1, 3.5]}}]}, "run_times": ["placing of the adsorbate's starts, by geometry alone: 5 s on 4 vCPUs (AMD EPYC).", "relaxations with a learned potential, and not DFT, 2 runs (134 atoms): 1 to 44 s each on one shared H100.", "anneals by molecular dynamics, and relaxations with a learned potential, and not DFT, 3 runs (134 atoms): 34 to 57 s each on one shared H100.", "search for poses with the learned potential PET-MAD-S 1.6.0 and D3 (134 atoms): 1,163 s on 16 vCPUs (Intel Xeon).", "r²SCAN+rVV10 relaxation, with the learned potential PET-MAD choosing the steps, 9 runs (108 to 134 atoms): 88 to 444 s each on 32 vCPUs (AMD EPYC).", "r²SCAN+rVV10 single point, with a search for lower electronic states, 10 runs (108 to 134 atoms): 611 to 1,789 s each on 32 vCPUs (AMD EPYC, Intel Xeon).", "r²SCAN+rVV10 relaxation of a molecule in the DFT code, with the learned potential PET-MAD choosing the steps (26 atoms): 47 s on 8 vCPUs (AMD EPYC).", "r²SCAN+rVV10 single point of a molecule in the DFT code, with a search for lower electronic states (26 atoms): 46 s on 8 vCPUs (AMD EPYC).", "search for the step's paths with the learned potential PET-MAD and D3(BJ), 2 runs (134 atoms): 2,640 to 3,411 s each on 16 vCPUs (AMD EPYC, Intel Xeon).", "r²SCAN+rVV10 search for saddles and their ends in the DFT code, with the learned potential PET-MAD choosing the steps, 2 runs (134 atoms): 5,507 to 6,012 s each on 32 vCPUs (AMD EPYC, Intel Xeon).", "rev-vdW-DF2 single point, with a search for lower electronic states, 4 runs (108 to 134 atoms): 302 to 600 s each on 32 vCPUs (AMD EPYC).", "optB88-vdW single point, with a search for lower electronic states, 4 runs (108 to 134 atoms): 432 to 691 s each on 32 vCPUs (AMD EPYC, Intel Xeon).", "RPBE single point, with a search for lower electronic states, 4 runs (108 to 134 atoms): 303 to 674 s each on 32 vCPUs (AMD EPYC).", "rev-vdW-DF2 single point of a molecule in the DFT code, with a search for lower electronic states (26 atoms): 29 s on 8 vCPUs (AMD EPYC).", "optB88-vdW single point of a molecule in the DFT code, with a search for lower electronic states (26 atoms): 28 s on 8 vCPUs (AMD EPYC).", "RPBE single point of a molecule in the DFT code, with a search for lower electronic states (26 atoms): 16 s on 8 vCPUs (AMD EPYC).", "rev-vdW-DF2 single points on 3 structures in the DFT code, with a search for lower electronic states, 2 runs (134 atoms): 1,267 to 1,721 s each on 32 vCPUs (AMD EPYC).", "optB88-vdW single points on 3 structures in the DFT code, with a search for lower electronic states, 2 runs (134 atoms): 1,307 to 1,481 s each on 32 vCPUs (AMD EPYC).", "RPBE single points on 3 structures in the DFT code, with a search for lower electronic states, 2 runs (134 atoms): 1,223 to 1,529 s each on 32 vCPUs (AMD EPYC).", "r²SCAN+rVV10 force constants by finite differences in the DFT code, 9 runs (108 to 134 atoms): 379 to 6,517 s each on 32 vCPUs (AMD EPYC).", "r²SCAN+rVV10 force constants by finite differences in the DFT code (26 atoms): 1,872 s on 8 vCPUs (AMD EPYC)."]}